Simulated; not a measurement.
{"fragment": "HCOO", "formula": "CHO2", "covered_by": "CH2CHCH2*, 3 in the cell, or 2.9 a nm²", "face": "Ir(111)", "about": "Part of a network of reactions for the thermal atomic layer deposition of Ir on itself. The slab was cut from the crystal at rev-vdW-DF2's lattice (a = 3.859 Å), and is 11.1 Å thick, with its lowest 67% of atoms held. In rev-vdW-DF2's tests of this slab with Cl, CO and an adatom, a finer k-mesh than the energies' moved an energy of adsorption by up to 0.02 eV (1.0%), a wider cell (where the site was the same) by 0.05 eV (2.3%), and more held layers by 0.06 eV (2.9%), where the percentages are of those energies' mean size.", "method": "Plane-wave PAW DFT in our DFT code. rev-vdW-DF2 made the structures and vibrations, from starts that learned potentials proposed, and r²SCAN+rVV10, optB88-vdW and RPBE are single points on those structures. optB88-vdW is close kin to rev-vdW-DF2, so their agreement shows little. RPBE has no dispersion, so it binds large fragments too weakly, to the slab and to each other. A star marks what is adsorbed. Energies are electronic, with no zero-point energy unless they say so. PET-MAD ran with D3 dispersion. The slab is Ir96, with its lowest 64 atoms held, in a cell of 1.03 nm² by 27.5 Å, with a dipole correction. Its k-mesh is 2×2 shifted for structures and 3×3 shifted for energies, which are extrapolated from a Gaussian smearing of 0.2 eV. Each energy had a search for lower electronic states. rev-vdW-DF2's also tested for a magnet, and the other methods have spin only where it found one. In a bond or a structure the slab's atoms are marked (s) and the layer's (l), and z is from the slab's highest atom under the layer alone. Atoms count as bonded within 1.22 times the sum of their covalent radii plus 0.1 Å, and hollows of different stacking aren't told apart. Wavenumbers are with the slab held still, so by the reduced mass the stretch of a bond to one of its atoms is too low, by up to about half where that atom is much the lighter. The layer is held still too, so the stretch of a heavy atom's bond to one of its light atoms can be several times too low. The layer's copies are spectators, and whatever the equation names is added to them. Every structure has that same count, which stay whole on the slab but are arranged anew, and its energy is taken against the layer alone, as its own search arranged it, which needn't be the lowest way. What is added can squeeze the spectators into the rest of a small cell, which can cost more than on a wide face at this coverage. Only a metal atom that is added, bare or in a complex, may bond to spectators, and not if one of its ligands is their like. Any other bond to one counts as another species, and so as another step. Whether such a layer would form, or last at a process's temperature, isn't tested here.", "the_layer_alone_in_rev-vdW-DF2": {"copies_by_their_bonds": {"C to 1 Ir (×3)": 3}}, "known_errors": ["Against 9 binding energies of H, O and small molecules on Ru, Rh and Ir, derived from measurements, the mean absolute error was 0.33 eV (29% of the mean size) in rev-vdW-DF2, 0.49 (43%) in r²SCAN+rVV10, 0.33 (29%) in optB88-vdW and 0.29 (25%) in RPBE. In rev-vdW-DF2, all of them were too strong. RPBE's error is mostly that of NH₃ and two alkanes, which it binds too weakly or not at all. In rev-vdW-DF2, 7 differences between them of over 0.2 eV (0.61 on average) were 25% off, and 100% had the right sign. So rev-vdW-DF2 missed our pass mark (0.2 eV and 25%, with differences under 50% off and 85% right in sign). Trends between faces are barely tested. No measured case had a halogen, a precursor or a large ligand, or was on Mo or a compound.", "That check is of clean faces. Among spectators only two values were checked, water's binding among O on Ru and CO's barrier to burning among O on Rh (with 0.44 of a layer, against the measured 0.5), and the mean absolute error was 0.18 eV (20% of the mean size) in rev-vdW-DF2, 0.33 (37%) in r²SCAN+rVV10, 0.18 (21%) in optB88-vdW and 0.27 (30%) in RPBE. These are too few for a pass.", "A lower arrangement may exist. A fragment that is no step's reactant has seldom had such a start.", "Of 161 random states and tops on covered faces, a search twice as long from another seed found one lower by over 0.1 eV for 29 (18%), by 1.12 eV at most, and only a higher one for 25. It found one for 1 of the 2 that had none.", "In 14 random cases with no spin in the narrower cells, VASP's r²SCAN+rVV10 gave the saddles' heights over their two ends within 0.008 eV of this program's on average (1.0% of their mean size), and 0.04 eV at worst."], "search": "The learned potential PET-MAD relaxed 72 starts, and then 32 changes to the lowest. Some were set aside, as it bonded to a spectator (6 starts). Another learned potential relaxed the lowest again. DFT relaxed 5 of the proposed structures.", "reaction": "2 H2O(g) + CH4(g) → HCOO* + 3.5 H2(g)", "its_energy_eV": {"covered": {"rev-vdW-DF2": 1.09, "r²SCAN+rVV10": 1.1, "optB88-vdW": 1.0, "RPBE": 2.46, "range": "1.46 eV, 103% of their mean size (0.10 eV without RPBE)", "signs": "agree"}, "clean": {"rev-vdW-DF2": 1.11, "r²SCAN+rVV10": 1.13, "optB88-vdW": 0.99, "RPBE": 2.03}}, "rise_from_the_clean_face_eV": {"rev-vdW-DF2": -0.02, "r²SCAN+rVV10": -0.03, "optB88-vdW": 0.01, "RPBE": 0.43, "range": "0.46 eV, 376% of their mean size (0.04 eV without RPBE)", "signs": "too near zero to tell"}, "in_rev-vdW-DF2": {"bonded": "O to 1 Ir (×2)", "bonded_on_the_clean_face": "O to 1 Ir (×2)", "bonds_to_the_slab_Å": {"O1–Ir(s)": [2.13], "O4–Ir(s)": [2.14]}, "own_bonds_Å": {"O1–C2": 1.26, "C2–H3": 1.11, "C2–O4": 1.27}, "bader_charge_e": -0.55, "bader_charges_e": {"O1": -1.09, "C2": 1.57, "H3": 0.07, "O4": -1.1}, "work_function_eV": {"the_layer_alone": 4.14, "with_it": 4.08}, "wavenumbers_cm-1": "122 160 167 295 344 350 757 946 1294 1325 1510 2930", "to_the_nearest_spectators_Å": ["O4–H(l) 2.28", "O4–H(l) 2.45", "O1–H(l) 2.60"], "structure_Å": "O1 0.00 0.00 1.94; C2 0.53 -1.01 2.49; H3 0.51 -1.02 3.60; O4 1.09 -2.00 1.94; Ir(s) -0.10 0.17 -0.18; Ir(s) 1.24 -2.18 -0.19; H(l) 3.26 -2.52 2.41; H(l) 1.30 -4.43 2.21; H(l) 0.67 2.47 2.44"}, "run_times": ["a search for a fragment's layers with the learned potential PET-MAD (152 atoms): 3,305 s on 16 vCPUs (AMD EPYC).", "anneals by molecular dynamics, and relaxations with a learned potential, and not DFT (120 atoms): 92 s on one shared H100.", "relaxations with a learned potential, and not DFT, 2 runs (120 to 124 atoms): 1 to 2 s each on one shared H100.", "rev-vdW-DF2 relaxation of a slab in our DFT code, 10 runs (120 to 124 atoms): 94 to 517 s each on 16 vCPUs (AMD EPYC, Intel Xeon).", "rev-vdW-DF2 single point on a slab in our DFT code, with a search for lower electronic states, 4 runs (120 to 124 atoms): 62 to 657 s each on 16 vCPUs (AMD EPYC).", "a search for a fragment's poses with the learned potential PET-MAD (100 atoms): 821 s on 16 vCPUs (AMD EPYC).", "a search for a fragment's poses among spectators with the learned potential PET-MAD (124 atoms): 750 s on 16 vCPUs (Intel Xeon).", "r²SCAN+rVV10 single point on a slab in our DFT code, with a search for lower electronic states, 2 runs (120 to 124 atoms): 332 to 527 s each on 16 vCPUs (AMD EPYC).", "optB88-vdW single point on a slab in our DFT code, with a search for lower electronic states, 2 runs (120 to 124 atoms): 75 to 81 s each on 16 vCPUs (AMD EPYC).", "RPBE single point on a slab in our DFT code, with a search for lower electronic states, 2 runs (120 to 124 atoms): 95 to 115 s each on 16 vCPUs (AMD EPYC, Intel Xeon).", "rev-vdW-DF2 force constants of an adsorbate by finite differences in our DFT code (124 atoms): 647 s on 16 vCPUs (AMD EPYC)."]}